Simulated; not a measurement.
{"formula": "BaAu2SiSe4", "space_group": "I222", "property": "electronic permittivity and Born charges", "method": {"name": "HSE06 perturbation theory, with the ions held, on the structure from r²SCAN+rVV10", "program": "dft", "known_error": "In our tests of HSE06 on 19 crystals without moments, the electronic permittivity was typically 2% from the measured one, and at worst 35% too low."}, "notes": ["Those differ slightly, which adds to the error of any difference between the runs, and can by itself fail a check.", "The indices and the reflectance, at normal incidence, hold well below the gap and above the vibrations, and the polarisability is by Clausius and Mossotti's relation. A single permittivity is a mean over directions, and the single index and the reflectance follow from the mean electronic permittivity. The principal indices are listed lowest first, and the birefringence is their spread.", "Tensors have x along a and y in the plane of a and b, and a Born tensor is that of the atom at its site's listed position, with a row for each direction of the field.", "The structure's stability wasn't tested in HSE06.", "The values leave out spin–orbit coupling."], "caution": "Some of these results are doubtful; see the notes after them.", "values": {"electronic_permittivity": 6.45, "refractive_index": 2.54, "principal_refractive_indices": [2.416, 2.513, 2.681], "birefringence": 0.265, "reflectance_below_the_gap": 0.189, "electronic_polarisability_Å3_per_formula_unit": 33.2, "electronic_permittivity_tensor": [[7.19, 0, 0], [0, 6.32, 0], [0, 0, 5.84]], "born_charges_e": [{"site": "Ba", "mean": 2.9, "tensor": [[2.23, 0, 0], [0, 3.07, 0], [0, 0, 3.39]]}, {"site": "Au", "mean": 0.55, "tensor": [[0.9, -0.21, 0], [-0.21, 0.68, 0], [0, 0, 0.06]]}, {"site": "Si", "mean": 2.49, "tensor": [[3.19, 0, 0], [0, 1.69, 0], [0, 0, 2.61]]}, {"site": "Se", "mean": -1.62, "tensor": [[-1.81, -0.52, -0.27], [-0.25, -1.53, -0.17], [0.07, -0.15, -1.53]]}]}, "structure": {"cell": {"a": 6.599, "b": 7.921, "c": 8.252}, "sites": [["Ba", "2a", 0, 0, 0], ["Au", "4j", 0, 0.5, 0.1762], ["Si", "2c", 0, 0, 0.5], ["Se", "8k", 0.1929, 0.1739, 0.6605]], "relaxed_in": "r²SCAN+rVV10", "starting_structure": "a calculated one, made by putting other elements into a structure from the Materials Project or the Crystallography Open Database and relaxing it with the learned potential PET-OMat"}, "ground_state": {"method": "r²SCAN+rVV10", "program": "dft", "energy_above_hull_meV_per_atom": 26, "magnetic_order": "none"}, "notes_on_the_results": {"notes": ["The field's k-mesh was a little too coarse. So HSE06's response is corrected by two thirds of the change that r²SCAN shows from that mesh to a converged one, since HSE06's electronic permittivity changed by about that share in our tests. Uncorrected, the mean electronic permittivity is 6.32.", "Where the gap without exact exchange is narrow or closed, as it is here, HSE06's electronic permittivity can be far off.", "The remaining notes are on the crystal's structure and ground state.", "At its size, the gap in r²SCAN+rVV10 is typically 20 to 40% too narrow, by our tests, and can be under half the real one."]}, "run_times": {"this_property": ["HSE06 single point (8 atoms, 45 k-points): 14 s on 16 vCPUs (AMD EPYC).", "HSE06 DFPT permittivity and Born charges with their ground state (8 atoms, 45 k-points): 12 min on 32 vCPUs (AMD EPYC).", "r²SCAN DFPT permittivity and Born charges with their ground state (8 atoms, 45 k-points): 5.8 min on 4 vCPUs (Intel Xeon).", "r²SCAN DFPT permittivity and Born charges with their ground state (8 atoms, 96 k-points, further k-points of its own for the field's response): 1.8 min on 4 vCPUs (Intel Xeon 6975P-C).", "Together these used 7.0 vCPU-hours."]}}